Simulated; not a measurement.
{"formula": "AgPdSe4", "space_group": "P2/m", "property": "electric field gradients and quadrupole couplings", "method": {"name": "r²SCAN", "program": "dft", "known_error": "In our tests on 74 crystals, 83 quadrupole couplings of various elements lay typically 10% from the measured ones, and within 25% four times in five, though small ones can be far off."}, "notes": ["The gradients are for atoms at rest. Vzz is the tensor's principal value of largest size. A site's number counts its element's sites in the structure's order."], "caution": "Some of these results are doubtful; see the notes after them.", "values": {"sites": {"Ag": {"Vzz_1e21_V_per_m2": 9.75, "asymmetry": 0.24, "Vzz_axis": "at 89° to its shortest bond (to Se)"}, "Pd": {"Vzz_1e21_V_per_m2": null}, "Se1": {"Vzz_1e21_V_per_m2": 31.9, "asymmetry": 0.31}, "Se2": {"Vzz_1e21_V_per_m2": 11.6, "asymmetry": 0.53}}}, "structure": {"cell": {"a": 4.852, "b": 3.824, "c": 7.204, "beta": 92.46}, "sites": [["Ag", "1a", 0, 0, 0], ["Pd", "1f", 0, 0.5, 0.5], ["Se", "2m", 0.3092, 0, 0.3918], ["Se", "2n", 0.2233, 0.5, 0.8212]], "relaxed_in": "r²SCAN", "starting_structure": "a calculated one from the Alexandria database"}, "ground_state": {"method": "r²SCAN", "program": "dft", "energy_above_hull_meV_per_atom": 52, "magnetic_order": "none"}, "notes_on_the_results": {"notes": ["In 10²¹ V/m², Vzz comes out as −1.63 (asymmetry 0.94) at Pd. That isn't given as a value, since it's what is left of large parts that cancel, on which our codes have disagreed.", "By Löwdin's projections, Ag's d orbitals hold 9.68 electrons, and dxy + dx²−y² − (dxz + dyz)/2 − dz² is −0.20, with z along the axis of Vzz. These counts move charge from anions to cations, so they compare only between sites with like neighbours, and to about 0.03 electron. A positive imbalance makes Vzz more positive, but uneven p orbitals, which aren't counted, often outweigh it.", "At Se1 and Se2, a coarser mesh of k-points may change the gradient by up to a quarter, or by 0.04 × 10²¹ V/m² where it is small.", "Where the asymmetry is near 1, Vzz's sign and axis say little."]}, "run_times": {"this_property": ["r²SCAN single point with electric field gradients, 2 runs (6 atoms): 7 s (1,456 k-points) and 23 s (2,880 k-points) on 16 vCPUs (AMD EPYC).", "r²SCAN single point (6 atoms, 630 k-points): 41 s on 4 vCPUs (AMD EPYC).", "Together these used 11 vCPU-minutes."]}}